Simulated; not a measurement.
{"formula": "ScGaAl", "space_group": "P6_3/mmc", "property": "plasma frequency and Fermi velocity", "method": {"name": "r²SCAN", "program": "The DFT code and BoltzTraP2 26.3.1", "known_error": "In our tests on 28 metals, its plasma frequencies missed the measured ones by 13% in the median and were mostly too high, most of all in the magnets Fe and FeSn, at 1.7 and 2.6 times the measured."}, "notes": ["BoltzTraP2 interpolated the bands from 1001 irreducible k-points. The sums over the Fermi surface are at 300 K, without spin–orbit coupling. The plasma frequency is Drude's, unscreened. All electrons are taken to have one mean free path λ, which isn't calculated. Correlations that make electrons heavier are left out."], "structure": {"cell": {"a": 4.36, "c": 6.443}, "sites": [["Sc", "2a", 0, 0, 0], ["Ga", "2c", "1/3", "2/3", 0.25], ["Al", "2d", "1/3", "2/3", 0.75]], "relaxed_in": "r²SCAN", "starting_structure": "a calculated one from the Alexandria database"}, "values": {"plasma_frequency_eV": 4.67, "rms_fermi_velocity_1e5_m_per_s": 6.33, "resistivity_times_mean_free_path_1e-16_ohm_m2": 15.2, "lowest_plasma_frequency_eV": 3.89, "highest_plasma_frequency_eV": 5.93, "resistivity_times_mean_free_path_along_best_axis_1e-16_ohm_m2": 9.99, "resistivity_times_mean_free_path_along_worst_axis_1e-16_ohm_m2": 20.5}, "ground_state": {"method": "r²SCAN", "program": "dft", "energy_above_hull_meV_per_atom": 18, "magnetic_order": "none"}, "notes_on_the_results": {"notes": ["The plasma frequency is 3.89 eV in the ab plane and 5.93 along c, with a root mean square of 4.67. On their own k-mesh, these sums have 0.37 states per eV and atom at the Fermi level.", "The resistivity times λ is 20.5 × 10⁻¹⁶ Ω m² in the ab plane and 9.99 along c, with a harmonic mean of 15.2.", "The remaining notes are on the crystal's structure and ground state.", "Another structure of this formula, one from Alexandria in space group Pnma, lies 13 meV per atom below the crystal."]}, "run_times": {"this_property": ["r²SCAN single point with band energies, 5 runs (6 atoms, 486 k-points): from 9 s (bands at 64 k-points) to 37 s (bands at 320 k-points) on 4 vCPUs (Intel Xeon), summing to 2.1 min.", "r²SCAN single point with band energies, 2 runs (6 atoms, 486 k-points): 9 s (bands at 384 k-points) and 14 s (bands at 1,001 k-points) on 16 vCPUs (Intel Xeon).", "BoltzTraP2, band interpolation and Boltzmann transport, 4 runs (6 atoms, 7 bands): from 13 s (162 irreducible k-points) to 18 s (1,001 irreducible k-points) on 4 vCPUs (AMD EPYC), summing to 60 s.", "Together these used 19 vCPU-minutes."]}}